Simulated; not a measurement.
{"formula": "LaHTe", "space_group": "P-6m2", "property": "Bader charges", "method": {"name": "r²SCAN, with Bader's analysis of the density", "program": "our DFT code", "known_error": "In our tests on over 100 crystals, our DFT code's and VASP's mean charges of an element differed by 0.01 e in the median, and by about 0.3 e at most, in perchlorates, where our DFT code's match a calculation with all the electrons."}, "notes": ["A Bader charge is not an oxidation state: in a salt it's usually smaller, and in an alloy it also counts how the atoms share the space.", "Our own script averages the atoms' charges, and gives any maximum of the density on a bond between two like atoms of a non-metal or metalloid to those atoms.", "The values leave out spin–orbit coupling.", "The remaining notes are on the crystal's structure and ground state.", "The gap in r²SCAN is typically 20 to 30% too narrow, by our tests.", "With spin–orbit coupling a gap in r²SCAN is usually too narrow, so it needn't be nearer the real one than the gap without."], "values": {"mean_charges_e": {"La": 1.74, "H": -0.62, "Te": -1.12}, "mean_basin_volumes_Å3": {"La": 21.6, "H": 9.4, "Te": 38.3}}, "structure": {"cell": {"a": 4.243, "c": 4.446}, "sites": [["La", "1a", 0, 0, 0], ["H", "1c", "1/3", "2/3", 0], ["Te", "1f", "2/3", "1/3", 0.5]], "relaxed_in": "r²SCAN", "starting_structure": "a calculated one from the Open Quantum Materials Database"}, "ground_state": {"method": "r²SCAN", "program": "our DFT code", "energy_above_hull_meV_per_atom": 0, "magnetic_order": "none"}, "run_times": {"this_property": ["Our DFT code, r²SCAN single point with Bader charges (3 atoms, 9×9×9 k-mesh): 6 s on 4 vCPUs (Intel Xeon)."]}}